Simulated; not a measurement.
{"formula": "MgRh2O4", "space_group": "Fd-3m", "property": "spin–orbit splittings at the band edges", "method": {"name": "r²SCAN with spin–orbit coupling", "program": "dft", "known_error": "In our tests on 11 semiconductors with no atom heavier than tellurium, r²SCAN's split-off energies were typically 5% under the measured ones (in Carrier and Wei, arXiv:cond-mat/0403409), while its gaps are usually too narrow, and its spin splittings have had only one test against measurement (Sakano et al., arXiv:1205.3005)."}, "notes": ["The bands, and so the gap, were made self-consistent with spin–orbit coupling, with no atom moved.", "The crystal has an inversion, which with time reversal keeps every level twofold, so no band's spins are split.", "Coordinates of k are in the reciprocal axes of the conventional cell.", "The remaining notes are on the crystal's structure and ground state.", "In our tests on compounds of Rh, Ir, Pd, Pt or Au with oxygen or a halogen, the gap in r²SCAN was typically 30 to 50% narrower than HSE06's, which may itself be too wide."], "structure": {"origin_choice": 2, "cell": {"a": 8.548}, "sites": [["Mg", "8a", 0.125, 0.125, 0.125], ["Rh", "16d", 0.5, 0.5, 0.5], ["O", "32e", 0.26, 0.26, 0.26]], "relaxed_in": "r²SCAN", "starting_structure": "a measured one from the Crystallography Open Database"}, "values": {"r²SCAN_gap_without_the_coupling_eV": 1.59, "r²SCAN_gap_with_the_coupling_eV": 1.59, "valence_top_at": "near k = (0.97, 0, 0)", "conduction_bottom_at": "near k = (0.97, 0, 0)", "valence_spin_splitting_meV": 0, "valence_spin_splitting_coefficient_α_eV_Å": 0, "conduction_spin_splitting_meV": 0, "conduction_spin_splitting_coefficient_α_eV_Å": 0}, "ground_state": {"method": "r²SCAN", "program": "dft", "energy_above_hull_meV_per_atom": 0, "magnetic_order": "none"}, "notes_on_the_results": {"notes": ["Without the coupling, neither edge is a threefold level that lies clear of the other bands, so no split-off energy is given."]}, "run_times": {"this_property": ["r²SCAN+SOC single point with band energies (14 atoms, 4×4×4 k-mesh, with a search for the band edges): 29 s on 16 vCPUs (AMD EPYC)."]}}